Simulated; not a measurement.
{"formula": "C20H20CoN6O10", "space_group": "P-1", "property": "relaxed structure and formation energy", "method": {"name": "r²SCAN+rVV10", "program": "dft", "known_error": "On molecular and organic crystals with hydrogen in our tests, none with a Hubbard U, it put 14 formation energies 0.1 eV per atom below their measured enthalpies, and made volumes 5% too small, on average. Its competing phases and elements may have used any of our builds. Put on one zero, their energies agreed within 0.13 meV per atom in nine of ten, but about one magnetic run in fifty ended in another state."}, "notes": ["The hull is built from a list of measured and predicted phases of these elements, in the same method. Most of those were relaxed by a learned potential and then loosely by DFT, which in a few left the potential's cell as it was.", "In our tests the cohesive energies of 22 transition metals missed by 0.4 eV per atom on average, and a compound carries its elements' errors in proportion.", "The formation energy leaves out zero-point energy, which matters with so much hydrogen, and in our tests those of compounds rich in N–H bonds lay 0.06 to 0.19 eV per atom below their measured enthalpies.", "The cohesive energy is relative to free atoms, and not to free molecules.", "An organic compound can lie far above the hull and still keep, since its bonds change only over high barriers.", "The groups are judged by their atoms' distances, and leave out bonds to metals.", "A label such as C1 counts that element's sites, in the structure's order.", "The formation energy is relative to ferromagnetic fcc Co (lower in r²SCAN+rVV10 than its usual form), graphite, O₂ molecules, N₂ molecules and H₂ molecules.", "Our list of phases has no other structure of this formula, so none was compared.", "Without a U, the gap in r²SCAN+rVV10 of a compound with moments on an open d shell can be several times too narrow.", "r²SCAN+rVV10 can choose the wrong magnetic order, or give one to a crystal that really has none."], "caution": "Some of these results are doubtful; see the notes after them.", "structure": {"cell": {"a": 5.573, "b": 7.725, "c": 12.499, "alpha": 78.4, "beta": 89.89, "gamma": 88.98}, "sites": [["Co", "1a", 0, 0, 0], ["C", "2i", 0.0594, 0.6195, 0.1254], ["C", "2i", 0.1756, 0.9978, 0.2297], ["C", "2i", 0.2167, 0.894, 0.43], ["C", "2i", 0.2853, 0.5083, 0.8882], ["C", "2i", 0.2986, 0.3365, 0.9426], ["C", "2i", 0.312, 0.8958, 0.3265], ["C", "2i", 0.3344, 0.8085, 0.5236], ["C", "2i", 0.3527, 0.2838, 0.591], ["C", "2i", 0.4491, 0.2769, 0.4891], ["C", "2i", 0.4743, 0.1967, 0.6836], ["O", "2i", 0.0055, 0.9137, 0.7508], ["O", "2i", 0.133, 0.4457, 0.4029], ["O", "2i", 0.248, 0.9864, 0.135], ["O", "2i", 0.2894, 0.9121, 0.9157], ["O", "2i", 0.389, 0.3372, 0.3024], ["N", "2i", 0.0579, 0.5333, 0.846], ["N", "2i", 0.0816, 0.2578, 0.9339], ["N", "2i", 0.3148, 0.3597, 0.3914], ["H", "2i", 0.0099, 0.3509, 0.1979], ["H", "2i", 0.0473, 0.9623, 0.434], ["H", "2i", 0.2422, 0.6368, 0.1484], ["H", "2i", 0.1856, 0.3549, 0.5965], ["H", "2i", 0.2058, 0.9051, 0.8465], ["H", "2i", 0.2637, 0.8093, 0.6043], ["H", "2i", 0.4132, 0.6126, 0.8763], ["H", "2i", 0.4475, 0.2648, 0.9866], ["H", "2i", 0.4416, 0.9725, 0.897], ["H", "2i", 0.402, 0.2012, 0.7635]], "relaxed_in": "r²SCAN+rVV10", "before_relaxation": {"source": "a measured one from the Crystallography Open Database", "space_group": "P-1", "cell": {"a": 5.648, "b": 8.056, "c": 12.763, "alpha": 75.62, "beta": 87.92, "gamma": 86.92}, "sites": [["Co", "1a", 0, 0, 0], ["C", "2i", 0.0497, 0.6244, 0.1319], ["C", "2i", 0.1653, 0.993, 0.2272], ["C", "2i", 0.2217, 0.9034, 0.426], ["C", "2i", 0.2634, 0.5029, 0.8929], ["C", "2i", 0.28, 0.3365, 0.9472], ["C", "2i", 0.3052, 0.8955, 0.3243], ["C", "2i", 0.342, 0.8205, 0.5185], ["C", "2i", 0.3649, 0.2858, 0.5935], ["C", "2i", 0.4518, 0.2711, 0.4941], ["C", "2i", 0.4893, 0.2025, 0.6849], ["O", "2i", 0.0119, 0.9174, 0.7551], ["O", "2i", 0.1359, 0.4356, 0.4075], ["O", "2i", 0.2362, 0.9758, 0.1352], ["O", "2i", 0.2943, 0.9141, 0.9163], ["O", "2i", 0.3912, 0.3369, 0.3096], ["N", "2i", 0.0544, 0.5256, 0.843], ["N", "2i", 0.0812, 0.2557, 0.9326], ["N", "2i", 0.3166, 0.3545, 0.397], ["H", "2i", 0.0021, 0.3801, 0.1977], ["H", "2i", 0.0812, 0.966, 0.4326], ["H", "2i", 0.1966, 0.642, 0.157], ["H", "2i", 0.2256, 0.3503, 0.5993], ["H", "2i", 0.2427, 0.9133, 0.8587], ["H", "2i", 0.2848, 0.8267, 0.5868], ["H", "2i", 0.3741, 0.5852, 0.8903], ["H", "2i", 0.408, 0.2842, 0.9887], ["H", "2i", 0.4172, 0.9695, 0.8967], ["H", "2i", 0.4344, 0.2124, 0.7528]]}}, "values": {"formation_energy_eV_per_atom": -0.312, "energy_above_hull_meV_per_atom": 295, "cohesive_energy_eV_per_atom": 4.93, "band_gap_eV": 0.75, "gap_is_direct": false, "least_direct_gap_eV": 0.78, "density_g_per_cm3": 1.78, "volume_Å3_per_atom": 9.25, "magnetic_order": "ferromagnetic", "kind_of_order_is_decided_in_this_method": false, "net_moment_μB_per_formula_unit": 3.0, "covalent_groups_of_non_metals_per_formula_unit": {"C3H4N2": 2, "C7H4NO4": 2, "H2O": 2}, "dimensions_of_bonding": 0, "is_polar": false, "nearest_neighbours_Å": {"O–H": 0.98, "N–H": 1.02, "C–H": 1.07, "O–N": 1.23, "C–O": 1.26, "C–N": 1.33, "C–C": 1.36, "Co–N": 2.06}, "neighbours": {"Co": "2 N at 2.06 Å and 4 O (2 at 2.10 and 2 at 2.17 Å) [CoN₂O₄ octahedron, angles 86 to 94°]", "C1": "1 H at 1.08 Å and 2 N at 1.33 and 1.34 Å (N–C–N 110°)", "C2": "2 O at 1.26 and 1.27 Å (125° apart) and 1 C at 1.50 Å", "C3, C7, C8 and C10": "1 H at 1.08 Å and 2 C at 1.38 to 1.40 Å (C–C–C 118 to 121°)", "C4 and C5": "1 H at 1.07 to 1.08 Å, 1 C at 1.36 Å and 1 N at 1.37 to 1.38 Å (C–C–N 106 to 109°)", "C6": "3 C (1 at 1.39, 1 at 1.40 and 1 at 1.50 Å)", "C9": "2 C at 1.39 Å and 1 N at 1.46 Å", "O1": "1 C at 1.26 Å", "O2 and O5": "1 N at 1.23 Å", "O3": "1 C at 1.27 Å and 1 Co at 2.17 Å (C–O–Co 122°)", "O4": "2 H at 0.98 and 1.00 Å (108° apart) and 1 Co at 2.10 Å", "N1": "1 H at 1.02 Å and 2 C at 1.34 and 1.37 Å (C–N–C 108°)", "N2": "2 C at 1.33 and 1.38 Å (106° apart) and 1 Co at 2.06 Å", "N3": "2 O at 1.23 Å (124° apart) and 1 C at 1.46 Å", "H1": "1 N at 1.02 Å, facing 1 O at 2.02 Å (N–H···O 151°)", "H2, H3, H4, H6, H7, H8 and H10": "1 C at 1.07 to 1.08 Å", "H5": "1 O at 1.00 Å, facing 1 O at 1.63 Å (O–H···O 164°)", "H9": "1 O at 0.98 Å, facing 1 O at 1.79 Å (O–H···O 162°)"}, "lowest_mixture_of_other_formulas": [{"formula": "NH4CH2O2N", "space_group": "Ibam", "share_of_atoms": 0.482, "formation_energy_eV_per_atom": -0.731, "structure_is_from": "the Materials Project"}, {"formula": "C", "share_of_atoms": 0.282}, {"formula": "NH4HCO3", "space_group": "Pccn", "share_of_atoms": 0.175, "formation_energy_eV_per_atom": -0.965, "structure_is_from": "the Materials Project"}, {"formula": "CoCO3", "space_group": "R-3c", "share_of_atoms": 0.035, "formation_energy_eV_per_atom": -1.426, "structure_is_from": "the Materials Project"}, {"formula": "Co3O4", "space_group": "Fd-3m", "share_of_atoms": 0.025, "formation_energy_eV_per_atom": -1.409, "structure_is_from": "the Materials Project"}], "energy_above_that_mixture_meV_per_atom": 295}, "measured": ["Measured at 295 K: a = 5.648 Å, b = 8.056 Å, c = 12.763 Å, α = 75.62°, β = 87.92° and γ = 86.92° (Acta Crystallographica E, 2004; COD 2204013). The relaxed volume is 6.2% smaller. In the measured cell, the relaxed fractional coordinates put every atom but H within 0.14 Å of its measured place, and every H within 0.34 Å. A measured place of H is often rough, above all where it was found with X-rays, which hardly see H and put it too near the atom that it is bonded to."], "notes_on_the_results": {"notes": ["DFT reaches this structure both by itself and after a learned potential has taken the relaxation's first steps. No distortion of lower symmetry was looked for, except any that an order of spins or orbitals brings, so the crystal may be unstable against one.", "Another state ties with parallel spins, which are shown by convention.", "The lowest orders that were compared lie within 1 meV per magnetic atom of each other, so in this method the crystal would order only below about 10 K, if at all, unless other pairs of spins couple more strongly.", "Its volume ends 6% smaller than in the measured structure from which it began. The calculation leaves out thermal and zero-point expansion.", "The strongest bonds, judged by their lengths, form separate CoC₂₀O₁₀N₆H₂₀ groups, and the shortest contact between those is O–H at 1.79 Å. Between atoms other than H it is O–O at 2.74 Å.", "The magnetic order is undecided, since the lowest states are too close to rank with confidence.", "The band gap is indirect, from the zone-boundary point k = (0, 0.5, 0) to a point near k = (0.42, 0.32, −0.34). Both edges of the gap belong to the minority spin. The least direct gap within one spin lies at a point near k = (0.39, 0.29, −0.35). Here k is in the reciprocal axes of the conventional cell."]}, "run_times": {"relaxation_and_ground_state": ["The learned potential PET-OMat, first guess at the structure, which DFT may not use (57 atoms): 28 s on 4 vCPUs (AMD EPYC).", "r²SCAN+rVV10 single point, 20 runs: from 13 s (57 atoms, 36 k-points, light settings) to 2.8 min (57 atoms, 96 k-points, spin-polarised) on 16 vCPUs, summing to 14 min.", "r²SCAN+rVV10 relaxation, 13 runs: from 22 s (57 atoms, 24 k-points, spin-polarised, 2 steps) to 2.9 min (57 atoms, 36 k-points, spin-polarised, 13 steps) on 16 vCPUs, summing to 18 min.", "r²SCAN+rVV10 single point with band energies, 2 runs (57 atoms, 96 k-points, spin-polarised): 73 s (bands at 23 k-points) and 80 s (bands at 153 k-points) on 16 vCPUs.", "Together these used 9.0 vCPU-hours."]}}